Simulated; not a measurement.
{"formula": "Cs2LiAl3F12", "space_group": "R-3m", "property": "point defect", "of": {"defect": "interstitial Li"}, "method": {"name": "r²SCAN supercell at one k-point, searched from several starting structures in PBEsol, corrected for its size, and set against HSE06's band edges", "program": "VASP 6.6.1, with our DFT code for the band edges and the permittivity, and pydefect 0.10.1 for the correction"}, "notes": ["Charges from +1 to −1 were calculated, in a supercell of 72 atoms whose images lie 9.9 Å apart. There, at one mean-value k-point, away from Γ, VASP relaxed seven defect structures with PBEsol, and then, with r²SCAN, the best at each charge that the defect held. A relaxation stops, often at its first step in the second functional, once it is predicted to gain under 4 meV more in the first or 8 meV in the second, and that gain is counted. One that runs out of steps may have up to 50 meV left. The size correction (after Kumagai and Oba) uses a static permittivity of 5.5 to 8.2 by axis.", "Only its likeliest places were calculated, so a lower one may have been missed. Only the nearest neighbours are listed, so longer bonds may be left out. HSE06 often makes so wide a gap too narrow, by a few tenths of an eV or, in the widest, by over 2 eV, so levels may lie further from one edge or both than is given, and one just inside the true gap may be missed. The edges' error also passes into the formation energies of charged states, and of those with a shallow or localised carrier.", "The remaining notes are on the crystal's structure and ground state.", "The gap of a halide in r²SCAN is typically 25 to 35% too narrow, by our tests."], "caution": "Some of these results are doubtful; see the notes after them.", "structure": {"cell": {"a": 6.974, "c": 17.488}, "sites": [["Cs", "6c", 0, 0, 0.373], ["Li", "3a", 0, 0, 0], ["Al", "9d", 0.5, 0, 0.5], ["F", "18h", 0.1255, 0.8745, 0.1821], ["F", "18h", 0.1385, 0.8615, 0.9317]], "relaxed_in": "r²SCAN", "starting_structure": "a measured one from the Crystallography Open Database"}, "values": {"host_band_gap_eV": 9.62, "stable_charges": [1, 0], "further_charges_may_be_stable": true, "transition_levels": [{"charges": "+1/0", "above_valence_band_eV": null, "below_conduction_band_eV": null}], "formation_energy_with_fermi_level_at_valence_band_top_eV": {"+1": -5.8, "0": null}, "formation_energy_with_fermi_level_in_mid_gap_eV": -0.99, "growth_for_these_energies": {"favours_the_defect": "most", "chemical_potentials_from_elements_at_0_K_eV": {"Li": -1.07}, "in_equilibrium_with": ["elemental Al", "solid LiF from the Materials Project", "solid Cs₂LiAlF₆ from the Materials Project"]}, "opposite_growth": {"chemical_potentials_from_elements_at_0_K_eV": {"Li": -5.79}, "in_equilibrium_with": ["F₂ gas at 1000 K and 1 bar", "solid AlF₃ from the Materials Project", "solid CsAlF₄ from the Materials Project"], "adds_to_formation_energy_eV": 4.72}, "unpaired_electrons": {"+1": 0, "0": 1}}, "ground_state": {"method": "r²SCAN", "program": "our DFT code", "energy_above_hull_meV_per_atom": 0, "magnetic_order": "none"}, "notes_on_the_results": {"notes": ["Aligned by the mean electrostatic potential, HSE06's valence-band top lies 1.13 eV below r²SCAN's, and its conduction-band bottom 0.17 eV above r²SCAN's, whose gap is 8.31 eV with the supercell's settings. Unless it is said below, a deep level stays put while those edges move, so its depth changes by that edge's shift.", "It isn't known whether the defect can turn negative.", "At a charge of +1, it has 4 F at 1.78 to 2.12 Å. At a charge of 0 the defect has the localised electron. 32% of its orbital is on one Al, with 49% in all on five F nearby. The Al's 6 bonds to F, of 1.74 to 1.87 Å, lengthen by between 0.03 and 0.69 Å. The Al moves 0.23 Å relative to those neighbours.", "From its element at 0 K, whatever else that would form, it costs 1.07 eV less.", "The following capture's numbers are only for information, and aren't settled, since the energy of one of its two charges isn't. At a charge of 0 the defect can capture a hole from the valence-band top, which frees 8.37 eV. The atoms then move, by 6.7 amu^½ Å in mass-weighted distance, and give 3.81 eV to phonons, so the emission peaks at 4.55 eV. Of that relaxation, 0.62 eV is the correction for the cell's size, mostly for the ions' polarisation beyond it. The motion and its forces are only those within the cell. By the forces that set off that motion, the phonons' mean energy is 48 meV, and so the Huang–Rhys factor is 79. That makes the band 1.01 eV wide at half its height in the cold, and 1.18 eV at 300 K. The two states' parabolas cross 1.4 eV up, which is the classical barrier to capture without light. Any error in HSE06's gap passes into these energies.", "At a charge of 0 the electron is loosely trapped. In our tests such ones came out up to 1.1 eV deeper than in HSE06, so that charge's energy and levels aren't settled.", "These numbers aren't settled, and are only for information. With the Fermi level at the valence-band top, the formation energy came out at 2.57 eV at a charge of 0. A localised carrier's energy is from an orbital of the distorted cell without it, and moves with its band edge from r²SCAN to HSE06. Counted from the valence-band top, the runs put the level (+1/0) at 8.37 eV.", "With the Fermi level at the valence-band top, the formation energy is 14.33 eV at a charge of −1. By these runs that charge is never stable, and in a larger cell the defect may not keep it.", "F₂ is taken as no richer than at 1000 K and 1 bar, and all else is at 0 K. With the Fermi level less than 5.80 eV above the valence-band top its energy is below zero, so it would form until it had pushed the Fermi level back."], "on_the_method": {"known_error": "This sort of defect wasn't checked systematically, but donors' levels deeper than 0.1 eV were 0.4 eV from measured ones on average, and anion vacancies' 0.6 eV; formation energies were 0.5 eV off for Schottky and Frenkel pairs, nearly all in halides, and a like calculation of neutral oxygen vacancies was 0.8 eV off."}}, "run_times": {"this_property": ["Our DFT code, r²SCAN single point (18 atoms, 50 k-points): 7 s on 4 vCPUs (AMD EPYC).", "Our DFT code, HSE06 single point with band energies (18 atoms, 3×3×3 k-mesh, bands at 1 k-point): 25 s on 16 vCPUs (AMD EPYC).", "Our DFT code, r²SCAN single point with band energies (18 atoms, 108 k-points, bands at 4 k-points): 10 s on 4 vCPUs (AMD EPYC).", "Our DFT code, r²SCAN DFPT Γ-point phonons, permittivity and Born charges with their ground state (18 atoms, 50 k-points, further k-points of its own for the field's response): 27 s on 16 vCPUs (AMD EPYC).", "pydefect, finite-size charge corrections, 15 runs: 2 to 4 s each on 4 vCPUs, summing to 40 s.", "Its runs, timed or not, include those on the perfect crystal, and any on an element, but not those behind its hull of competing phases."]}}